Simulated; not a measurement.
{"material": "amorphous Sc₀.₆Zr₀.₄O₁.₇ on 4H-SiC", "family": "amorphous insulators on GaN and silicon carbide", "design": {"channel": "4H-SiC", "host": "Sc", "guest": "Zr", "share": 0.4, "nitrogen": 0}, "what": "one cell of amorphous Sc₀.₆Zr₀.₄O₁.₇", "formula": "Sc24Zr16O68", "method": "Quenched from the melt with the learned potential PET-MAD, which also gave the vibrations, and relaxed with its cell in r²SCAN (our DFT code). The gap with vibrations is from one snapshot, so its difference from the gap at rest is noisy. A gap is at Γ. It passes over one filled level for every 20 anions, and up to as many empty ones that are spread over fewer than ten atoms. The optical permittivity is from r²SCAN in VASP.", "check_against_measurements": {"summary": "Barriers for holes were compared with 18 photoemission values from three groups, mostly of simple oxides on GaN. A change of insulator within one group's values was 0.63 eV off, against 1.03 eV for predicting no change, but among the metal oxides alone it was hardly better than predicting no change. Barriers for electrons failed the same check (1.6 eV off, no better than no change), and oxynitrides, the interface's own dipole and the other properties are unchecked.", "properties": {"barrier for holes": {"bar": "missed, with an error in a change of 0.63 eV, where 0.5 was allowed and predicting no change gives 1.03", "least_change_taken_as_resolved": "0.65 eV"}}, "failed": {"barrier for electrons": "an error in a change of 1.63 eV, against a bar of 0.50 and 1.60 for predicting no change"}}, "known_limit": "Against 12 measured cases on GaN and SiC, ten of this method's conduction edges were within about 0.8 eV, as often high as low. MgO's was about 3 eV too low, and that of an oxide of Al and Ti 1.5 eV too high. So a change in the barrier for electrons between insulators was no better than predicting none.", "caveats": ["By our own rule, a cell is partly crystallised if its cations' strongest Bragg peak is over half a perfect crystal's. Glassy ones have 0.15 to 0.4 of it, and some lie between.", "The hybrid's gaps of these glasses can miss those of real films by about 2 eV either way. Silica's is 9.9 eV against a measured 8.9 (Afanas'ev and Stesmans, 2000), and MgO's barriers on GaN are 2.3 eV for holes and 0.1 for electrons, against a measured 1.2 and 2.8 (Supardan and colleagues, 2019)."], "quench_ps": 13.8, "partly_crystallised": false, "density_g_cm3": 4.263, "optical_permittivity_zz": 4.24, "gap_ev": {"r2scan": 4.267, "hse06": 5.387, "dielectric_dependent_pbe0": 6.021, "dielectric_dependent_pbe0_with_vibrations": 5.583}, "cations": {"Sc": {"anions_around": 5.917, "median_bond_angstrom": 2.104}, "Zr": {"anions_around": 6.188, "median_bond_angstrom": 2.124}}, "largest_force_left_ev_angstrom": 0.032, "structure_from_learned_potential": {"lattice_angstrom": [[11.249, 0.0, 0.0], [0.0, 11.249, 0.0], [0.0, 0.0, 11.249]], "sites_fractional": [["O", 0.6738, 0.2182, 0.0641], ["O", 0.8187, 0.123, 0.8729], ["Sc", 0.5483, 0.0833, 0.0139], ["O", 0.2963, 0.9838, 0.3267], ["O", 0.6468, 0.7031, 0.3364], ["O", 0.1886, 0.5619, 0.5454], ["O", 0.956, 0.1788, 0.6915], ["O", 0.6523, 0.5833, 0.6659], ["O", 0.8554, 0.8355, 0.0787], ["Sc", 0.5401, 0.2983, 0.7856], ["O", 0.9476, 0.4145, 0.3402], ["Zr", 0.5196, 0.0108, 0.724], ["O", 0.2061, 0.2036, 0.2234], ["Zr", 0.2828, 0.8128, 0.646], ["O", 0.1795, 0.3155, 0.6549], ["Zr", 0.707, 0.7572, 0.7015], ["O", 0.6738, 0.2996, 0.6744], ["Zr", 0.2301, 0.6708, 0.9047], ["Zr", 0.1054, 0.6762, 0.2085], ["O", 0.4965, 0.8276, 0.643], ["O", 0.949, 0.0522, 0.0379], ["O", 0.827, 0.2577, 0.503], ["Zr", 0.8563, 0.2094, 0.0512], ["Sc", 0.858, 0.4974, 0.216], ["Zr", 0.5183, 0.7743, 0.4665], ["Sc", 0.538, 0.2267, 0.5153], ["O", 0.187, 0.824, 0.812], ["O", 0.8512, 0.0124, 0.5465], ["Zr", 0.8693, 0.6594, 0.98], ["O", 0.6281, 0.1467, 0.361], ["Sc", 0.2626, 0.1564, 0.6662], ["Sc", 0.2036, 0.132, 0.3854], ["Zr", 0.6047, 0.5186, 0.3388], ["Sc", 0.7578, 0.4348, 0.577], ["Sc", 0.2697, 0.9651, 0.888], ["O", 0.0412, 0.0117, 0.3477], ["O", 0.4369, 0.0191, 0.1432], ["O", 0.8769, 0.7254, 0.6114], ["O", 0.9741, 0.677, 0.3486], ["Sc", 0.5014, 0.8065, 0.9682], ["O", 0.4628, 0.5934, 0.4266], ["O", 0.4224, 0.4297, 0.7211], ["Zr", 0.5684, 0.3681, 0.0755], ["Sc", 0.7077, 0.9905, 0.4435], ["O", 0.1184, 0.2898, 0.4171], ["O", 0.7752, 0.5449, 0.4205], ["O", 0.7009, 0.3982, 0.2219], ["Sc", 0.2898, 0.6191, 0.4086], ["Sc", 0.3854, 0.6271, 0.127], ["O", 0.8026, 0.8873, 0.3062], ["Sc", 0.2577, 0.2152, 0.0625], ["O", 0.8687, 0.4941, 0.9298], ["O", 0.2152, 0.0365, 0.0441], ["Sc", 0.7683, 0.2583, 0.3383], ["O", 0.9944, 0.2746, 0.9295], ["O", 0.1732, 0.4943, 0.8459], ["O", 0.5453, 0.9187, 0.3696], ["O", 0.1704, 0.3682, 0.0742], ["Zr", 0.0415, 0.444, 0.9729], ["Sc", 0.8071, 0.9417, 0.9138], ["O", 0.3857, 0.1774, 0.4341], ["O", 0.5214, 0.7473, 0.1342], ["O", 0.5789, 0.4315, 0.9129], ["O", 0.5795, 0.1383, 0.8457], ["O", 0.7516, 0.6332, 0.1287], ["O", 0.6211, 0.0758, 0.5826], ["Sc", 0.0228, 0.5322, 0.4541], ["Sc", 0.0092, 0.2833, 0.5563], ["O", 0.6898, 0.9389, 0.7643], ["O", 0.2073, 0.6062, 0.0707], ["O", 0.9692, 0.9459, 0.8088], ["O", 0.1967, 0.1275, 0.8326], ["O", 0.9859, 0.5793, 0.1118], ["Sc", 0.4597, 0.0619, 0.3139], ["O", 0.0927, 0.8544, 0.1723], ["Sc", 0.5126, 0.5725, 0.8014], ["Sc", 0.0998, 0.3538, 0.2506], ["O", 0.3327, 0.777, 0.4793], ["Sc", 0.7795, 0.1364, 0.6753], ["O", 0.4402, 0.1882, 0.6733], ["Sc", 0.0202, 0.9699, 0.5188], ["O", 0.1064, 0.8308, 0.5972], ["O", 0.3261, 0.6543, 0.7351], ["O", 0.3292, 0.9797, 0.6983], ["O", 0.9438, 0.4473, 0.5904], ["Zr", 0.0125, 0.1176, 0.843], ["O", 0.6895, 0.8218, 0.5262], ["O", 0.6012, 0.7198, 0.8529], ["Zr", 0.9424, 0.9691, 0.2041], ["O", 0.3124, 0.8171, 0.01], ["O", 0.411, 0.6213, 0.9504], ["O", 0.0379, 0.674, 0.9], ["O", 0.438, 0.2504, 0.0435], ["Zr", 0.6931, 0.7976, 0.175], ["O", 0.649, 0.9254, 0.0339], ["O", 0.2835, 0.7255, 0.2511], ["Sc", 0.0001, 0.7833, 0.748], ["O", 0.9357, 0.3542, 0.1279], ["O", 0.4853, 0.4885, 0.1905], ["Sc", 0.816, 0.722, 0.4366], ["O", 0.8313, 0.7656, 0.8391], ["O", 0.1607, 0.5272, 0.3114], ["O", 0.1417, 0.0908, 0.5544], ["Zr", 0.2524, 0.47, 0.6886], ["O", 0.853, 0.1385, 0.2269], ["O", 0.6139, 0.3812, 0.4523], ["Zr", 0.2729, 0.9168, 0.1664], ["O", 0.4502, 0.9646, 0.8952]]}, "structure_after_r2scan": {"lattice_angstrom": [[10.942, -0.196, -0.075], [-0.196, 11.271, -0.115], [-0.075, -0.115, 11.459]], "sites_fractional": [["O", 0.675, 0.2237, 0.0642], ["O", 0.8263, 0.1304, 0.88], ["Sc", 0.5484, 0.0867, 0.0106], ["O", 0.2941, 0.9905, 0.3168], ["O", 0.6487, 0.6983, 0.3298], ["O", 0.183, 0.5587, 0.5451], ["O", 0.9624, 0.1818, 0.7004], ["O", 0.6535, 0.5819, 0.6804], ["O", 0.8562, 0.8278, 0.0762], ["Sc", 0.5482, 0.3022, 0.7815], ["O", 0.9261, 0.4039, 0.3396], ["Zr", 0.5192, 0.015, 0.7226], ["O", 0.1699, 0.1935, 0.2133], ["Zr", 0.2893, 0.8077, 0.6452], ["O", 0.1808, 0.3127, 0.6561], ["Zr", 0.7014, 0.7657, 0.6996], ["O", 0.6856, 0.2983, 0.6721], ["Zr", 0.2289, 0.6727, 0.9008], ["Zr", 0.1014, 0.6794, 0.2091], ["O", 0.4945, 0.8303, 0.6371], ["O", 0.9441, 0.0462, 0.039], ["O", 0.8385, 0.2126, 0.4933], ["Zr", 0.8622, 0.2093, 0.0543], ["Sc", 0.8531, 0.5048, 0.2136], ["Zr", 0.5164, 0.7789, 0.4571], ["Sc", 0.5457, 0.2241, 0.5134], ["O", 0.1907, 0.8195, 0.8038], ["O", 0.8576, 0.9927, 0.5618], ["Zr", 0.864, 0.6506, 0.9697], ["O", 0.6324, 0.1483, 0.3617], ["Sc", 0.2641, 0.1569, 0.6676], ["Sc", 0.2024, 0.1378, 0.3777], ["Zr", 0.601, 0.514, 0.3465], ["Sc", 0.75, 0.4525, 0.5927], ["Sc", 0.2664, 0.9657, 0.8852], ["O", 0.0383, 0.0115, 0.3511], ["O", 0.4466, 0.0119, 0.1408], ["O", 0.8723, 0.7241, 0.6143], ["O", 0.9602, 0.6666, 0.3377], ["Sc", 0.5001, 0.8125, 0.9695], ["O", 0.4601, 0.592, 0.4302], ["O", 0.4215, 0.4281, 0.7226], ["Zr", 0.5624, 0.3682, 0.0784], ["Sc", 0.7183, 0.0001, 0.4439], ["O", 0.1206, 0.2985, 0.4163], ["O", 0.7726, 0.5517, 0.4382], ["O", 0.6948, 0.4013, 0.2285], ["Sc", 0.283, 0.6142, 0.4088], ["Sc", 0.3813, 0.6209, 0.1264], ["O", 0.8027, 0.8917, 0.3022], ["Sc", 0.233, 0.2203, 0.0558], ["O", 0.8815, 0.4846, 0.9219], ["O", 0.2154, 0.0338, 0.0413], ["Sc", 0.7835, 0.262, 0.3402], ["O", 0.039, 0.2626, 0.9626], ["O", 0.174, 0.4913, 0.8481], ["O", 0.5478, 0.9223, 0.3676], ["O", 0.1864, 0.3862, 0.0985], ["Zr", 0.0565, 0.4529, 0.9883], ["Sc", 0.8135, 0.9397, 0.9218], ["O", 0.3893, 0.1838, 0.4232], ["O", 0.517, 0.751, 0.1322], ["O", 0.5751, 0.4298, 0.9177], ["O", 0.5795, 0.1447, 0.8438], ["O", 0.7419, 0.6249, 0.1145], ["O", 0.6241, 0.072, 0.5806], ["Sc", 0.0087, 0.524, 0.4526], ["Sc", 0.0119, 0.272, 0.5556], ["O", 0.6965, 0.9481, 0.7631], ["O", 0.1954, 0.6091, 0.0645], ["O", 0.9816, 0.9482, 0.8186], ["O", 0.2082, 0.1311, 0.8345], ["O", 0.9775, 0.5872, 0.1064], ["Sc", 0.4664, 0.0647, 0.3083], ["O", 0.0918, 0.8557, 0.1771], ["Sc", 0.5096, 0.5716, 0.8108], ["Sc", 0.0911, 0.351, 0.2528], ["O", 0.3268, 0.7751, 0.4761], ["Sc", 0.7848, 0.1266, 0.6797], ["O", 0.446, 0.1878, 0.6669], ["Sc", 0.0265, 0.966, 0.5177], ["O", 0.1078, 0.8305, 0.596], ["O", 0.3294, 0.6516, 0.737], ["O", 0.3268, 0.9807, 0.6946], ["O", 0.938, 0.4356, 0.5861], ["Zr", 0.0182, 0.122, 0.8489], ["O", 0.6873, 0.8218, 0.5236], ["O", 0.5914, 0.7312, 0.8465], ["Zr", 0.9449, 0.9712, 0.2035], ["O", 0.3083, 0.819, 0.0031], ["O", 0.4091, 0.6203, 0.954], ["O", 0.0358, 0.6775, 0.8945], ["O", 0.4286, 0.245, 0.0499], ["Zr", 0.6952, 0.7914, 0.1713], ["O", 0.6529, 0.9284, 0.0305], ["O", 0.2851, 0.7217, 0.2485], ["Sc", 0.0001, 0.7865, 0.7477], ["O", 0.9344, 0.3662, 0.1253], ["O", 0.4798, 0.4877, 0.1935], ["Sc", 0.8153, 0.7255, 0.4392], ["O", 0.8283, 0.7678, 0.8385], ["O", 0.146, 0.5297, 0.3111], ["O", 0.1414, 0.1011, 0.5468], ["Zr", 0.2492, 0.4711, 0.6889], ["O", 0.8621, 0.1456, 0.2232], ["O", 0.6182, 0.3826, 0.4617], ["Zr", 0.2765, 0.9179, 0.1595], ["O", 0.4506, 0.9657, 0.8906]]}, "run_times": ["r²SCAN and HSE06 on the channel's crystal in our DFT code (8 atoms): 8 s on 16 vCPUs (Intel Xeon).", "melt, quench and vibrations of the glass with PET-MAD, 6 runs (108 atoms): 1,836 to 2,384 s each on 4 vCPUs (AMD EPYC).", "r²SCAN relaxation of the glass in our DFT code, 6 runs (108 atoms): 117 to 609 s each on 16 vCPUs (AMD EPYC, Intel Xeon).", "levels of the glass in our DFT code, once with HSE06 and twice with dielectric-dependent PBE0, 6 runs (108 atoms): 247 to 283 s each on 16 vCPUs (AMD EPYC).", "melt and quench of the insulator on the channel with PET-MAD, 10 runs (280 atoms): 888 to 2,321 s each on 16 vCPUs (AMD EPYC, Intel Xeon).", "r²SCAN relaxation of the stack in our DFT code, 10 runs (376 atoms): 186 to 505 s each on 16 vCPUs (AMD EPYC, Intel Xeon)."]}